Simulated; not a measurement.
{"material": "Ti₂Cu₃ on Si(001)", "family": "metallic compounds on silicon and germanium", "design": {"semiconductor": "Si", "face": "(001)", "contact": "Ti2Cu3"}, "name": "Ti₂Cu₃ on Si(001)", "semiconductor": "Si", "semiconductor_face": "(001)", "contact": "Ti2Cu3", "contact_structure": "relaxed from COD 1525232", "contact_space_group": "P4/nmm", "spin": "none, so any magnetic order is left out", "terminating_element": null, "segregated_element": null, "method": "Periodic cells of alternating semiconductor and contact, each with two interfaces and its own orientation of the contact, which takes the strain. The learned potential PET-MAD chose each cell's endings and arrangement. Our DFT code then relaxed all but the semiconductor's middle in r²SCAN (PAW, 480 eV). A barrier joins r²SCAN's Fermi level to the bulk's HSE06 band edges through the electrostatic potential in that middle, with spin–orbit coupling in the valence edge. It and the interface energy are means of the cell's two interfaces. The interface energy is against the bulk semiconductor and the strained contact, whose strain energy is the learned potential's, at the chemical potentials given, which are in the middle of any range that is left free, and against the pure element for any added atoms. That with no reservoir has each cell at the potentials that favour it least, of those that the two crystals allow. A relaxation has settled once its forces are under 0.12 eV/Å and the next step promises under 0.03 eV, or once they are under 0.35 eV/Å and two steps have gained under 0.03 eV.", "check_against_measurements": {"summary": "This method failed its comparison with measurements on such contacts. Against published barriers of 12 compound contacts on Si and Ge, half of them sputtered nitrides and most with one reading, it was 0.30 eV off (root mean square). The difference between two contacts was 0.36 eV off, which is worse than the 0.26 eV of predicting none, and had the right sign in only 7 of 18 pairs that differ by 0.2 eV or more. Three of the nitrides, including the worst miss, had an amorphous layer at the interface, which the calculation lacks, but it fails without them too. SiGe and interface energies are unchecked. So these values are this method's, and aren't known to be a real contact's.", "properties": {}}, "notes": ["every interface is clean and at 0 K; the search lets the outer 3 to 4 Å of each crystal mix, which for a reactive metal can take up most or all of the contact, as that may be only 11 Å thick", "the search is short and can miss the lowest arrangement, and the barriers have no image lowering or band bending", "the k-mesh is shifted to leave out the zone's centre, so states at a band's very edge aren't sampled; a negative barrier means that the Fermi level lies in the band, and its size is rough", "VASP supplied the band edges' small steps from the k-mesh to the true extrema, and the spin–orbit shift"], "caution": "Some of these results are doubtful; see the notes after them.", "electron_barrier_eV": 0.36, "hole_barrier_eV": 0.76, "hse06_band_gap_eV": 1.12, "interface_energy_J_per_m2": -0.29, "interface_energy_with_no_reservoir_J_per_m2": 0.02, "values_are": "means over the cells", "cells_without_a_result": 0, "barrier_standard_error_eV": 0.22, "barrier_standard_error_is": "from the difference between a cell's two interfaces", "chemical_potentials_against_the_elements_eV": {"Si": 0.0, "Ti": -0.16, "Cu": -0.11}, "cells": [{"contact_face": "(001)", "contact_strains_percent": [-2.6, -2.6], "area_angstrom2": 74.0, "formula": "Cu64Si83Ti60", "electron_barrier_eV": 0.36, "hole_barrier_eV": 0.76, "interface_energy_J_per_m2": -0.29, "rough_electron_barriers_at_the_semiconductors_upper_and_lower_faces_from_the_field_in_its_middle_eV": [0.58, 0.13], "depth_of_the_deepest_atom_whose_bonding_differs_from_the_bulks_angstrom": 5.5, "k_mesh": [4, 4, 1], "largest_force_eV_per_angstrom": 0.101, "relaxation_settled": true, "thickest_mixed_layer_angstrom": 3.2, "contact_atoms": 124, "contact_atoms_over_3.6_angstrom_from_the_semiconductors": 83, "structure_from_the_learned_potential": {"lattice_angstrom": [[3.846, 7.693, 0.0], [-7.693, 3.846, 0.0], [-3.928, 1.117, 44.433]], "species": ["Cu", "Cu", "Cu", "Cu", "Cu", "Cu", "Cu", "Cu", "Ti", "Ti", "Ti", "Ti", "Ti", "Ti", "Ti", "Ti", "Si", "Si", "Si", "Ti", "Ti", "Si", "Ti", "Ti", "Ti", "Ti", "Si", "Ti", "Si", "Si", "Ti", "Ti", "Si", "Ti", "Si", "Si", "Si", "Si", "Si", "Si", "Si", "Si", "Si", "Si", "Si", "Si", "Si", "Si", "Si", "Si", "Si", "Si", "Si", "Si", "Si", "Si", "Si", "Si", "Si", "Si", "Si", "Si", "Si", "Si", "Si", "Si", "Si", "Si", "Si", "Si", "Si", "Si", "Si", "Si", "Si", "Si", "Si", "Si", "Si", "Si", "Si", "Si", "Si", "Si", "Si", "Si", "Si", "Si", "Si", "Si", "Si", "Si", "Si", "Si", "Si", "Si", "Si", "Si", "Si", "Si", "Si", "Ti", "Ti", "Si", "Ti", "Ti", "Si", "Si", "Si", "Si", "Ti", "Si", "Cu", "Si", "Ti", "Ti", "Ti", "Ti", "Si", "Ti", "Cu", "Cu", "Cu", "Cu", "Cu", "Cu", "Cu", "Cu", "Cu", "Cu", "Cu", "Cu", "Cu", "Cu", "Cu", "Ti", "Ti", "Ti", "Ti", "Ti", "Ti", "Ti", "Ti", "Ti", "Ti", "Ti", "Ti", "Ti", "Ti", "Ti", "Ti", "Cu", "Cu", "Cu", "Cu", "Cu", "Cu", "Cu", "Cu", "Cu", "Cu", "Cu", "Cu", "Cu", "Cu", "Cu", "Cu", "Ti", "Ti", "Ti", "Ti", "Ti", "Ti", "Ti", "Ti", "Cu", "Cu", "Cu", "Cu", "Cu", "Cu", "Cu", "Cu", "Cu", "Cu", "Cu", "Cu", "Cu", "Cu", "Cu", "Cu", "Ti", "Ti", "Ti", "Ti", "Ti", "Ti", "Ti", "Ti", "Cu", "Cu", "Cu", "Cu", "Cu", "Cu", "Cu", "Cu"], "cartesian_positions_angstrom": [[-3.564, 4.078, -16.251], [-4.314, 7.288, -16.218], [-0.586, 5.318, -16.195], [0.256, 2.11, -16.203], [-2.476, 1.429, -16.201], [2.547, 5.95, -16.114], [-1.422, 7.91, -16.018], [-6.37, 3.314, -16.02], [-5.352, 5.321, -14.903], [-1.514, 3.374, -14.9], [1.332, 4.12, -14.761], [0.682, 6.936, -14.739], [-2.661, 6.019, -14.61], [-3.329, 9.012, -14.401], [-4.173, 2.296, -14.388], [-0.86, 0.495, -14.292], [-1.256, 7.763, -13.44], [-6.196, 3.648, -13.375], [-4.658, 6.998, -13.101], [-0.615, 5.114, -12.889], [0.547, 2.281, -12.705], [-2.071, 2.702, -12.609], [2.214, 5.536, -12.584], [-3.906, 4.576, -12.36], [0.844, 7.943, -12.044], [-1.896, 9.553, -11.753], [3.577, 7.519, -11.708], [-2.629, 7.028, -11.459], [-3.62, 2.363, -10.617], [0.192, 5.874, -10.54], [-5.872, 7.421, -10.563], [-1.512, 3.922, -10.392], [-3.921, 9.169, -10.297], [-5.832, 3.962, -10.239], [-0.052, 1.806, -10.138], [-3.903, 5.58, -9.957], [-1.85, 9.435, -9.048], [1.934, 5.787, -8.905], [-2.064, 1.921, -8.848], [-1.824, 5.886, -8.834], [-5.838, 5.783, -8.567], [1.919, 7.684, -7.518], [-1.917, 3.884, -7.511], [-5.792, 3.71, -7.494], [-1.868, 7.74, -7.446], [1.907, 3.948, -7.419], [0.038, 7.694, -6.103], [-3.856, 3.838, -6.154], [-3.82, 7.704, -6.12], [-7.705, 3.835, -6.136], [-0.027, 3.853, -6.103], [0.0, 9.616, -4.76], [-3.846, 5.77, -4.76], [-3.846, 9.616, -4.76], [0.0, 1.923, -4.76], [0.0, 5.77, -4.76], [1.923, 5.77, -3.4], [-1.923, 1.923, -3.4], [-1.923, 5.77, -3.4], [-1.923, 9.616, -3.4], [-5.77, 5.77, -3.4], [1.923, 7.693, -2.04], [-1.923, 3.846, -2.04], [-1.923, 7.693, -2.04], [-5.77, 3.846, -2.04], [-5.77, 7.693, -2.04], [-3.846, 7.693, -0.68], [-7.693, 3.846, -0.68], [0.0, 3.846, -0.68], [0.0, 7.693, -0.68], [-3.846, 3.846, -0.68], [-3.846, 9.616, 0.68], [0.0, 1.923, 0.68], [0.0, 5.77, 0.68], [0.0, 9.616, 0.68], [-3.846, 5.77, 0.68], [-1.923, 5.77, 2.04], [-1.923, 9.616, 2.04], [-5.77, 5.77, 2.04], [1.923, 5.77, 2.04], [-1.923, 1.923, 2.04], [-1.923, 7.693, 3.4], [-5.77, 3.846, 3.4], [-5.77, 7.693, 3.4], [1.923, 7.693, 3.4], [-1.923, 3.846, 3.4], [0.0, 3.846, 4.76], [0.0, 7.693, 4.76], [-3.846, 3.846, 4.76], [-3.846, 7.693, 4.76], [-3.846, 11.539, 4.76], [0.097, 5.777, 6.137], [-0.08, 9.589, 6.11], [-3.891, 5.736, 6.169], [-3.732, 9.613, 6.12], [0.008, 1.961, 6.098], [-2.041, 2.605, 7.29], [-1.872, 6.488, 7.252], [2.075, 5.771, 7.461], [-1.932, 8.949, 7.478], [-5.823, 5.752, 7.64], [-0.476, 0.637, 8.268], [-3.249, 4.765, 8.701], [-5.463, 7.766, 8.925], [0.036, 9.263, 9.075], [-0.312, 5.119, 9.18], [1.571, 6.995, 9.399], [-1.529, 2.807, 9.552], [-5.541, 3.475, 9.482], [-2.084, 7.057, 9.596], [1.013, 1.985, 10.157], [-3.863, 10.901, 10.509], [-4.132, 6.824, 10.672], [-0.152, 7.4, 10.92], [-2.24, 9.065, 11.214], [-3.603, 3.672, 11.213], [1.745, 5.167, 11.294], [-1.715, 1.015, 11.392], [-0.413, 3.63, 11.511], [-1.85, 5.789, 11.858], [-5.986, 4.119, 12.259], [-0.219, 9.101, 12.688], [1.582, 2.998, 12.692], [3.315, 6.836, 12.781], [-3.805, 8.006, 12.826], [0.508, 6.666, 12.947], [-1.879, 2.902, 13.048], [-4.137, 5.649, 13.132], [-0.328, 4.53, 13.822], [0.099, 1.442, 13.803], [-2.372, 9.888, 13.914], [-3.905, 3.416, 13.975], [2.115, 5.195, 14.078], [-1.658, 7.309, 13.96], [1.608, 8.35, 14.119], [-0.548, 9.114, 15.482], [0.346, 6.318, 15.527], [3.281, 7.162, 15.471], [-3.56, 8.104, 15.448], [-2.575, 5.276, 15.31], [-1.543, 2.53, 15.557], [1.298, 3.312, 15.509], [-5.55, 4.45, 15.379], [1.356, 8.241, 17.244], [2.271, 5.246, 17.232], [-2.516, 10.113, 17.192], [-1.61, 7.18, 17.208], [-0.628, 4.422, 17.253], [0.314, 1.429, 17.276], [-4.46, 6.254, 17.263], [-3.571, 3.413, 17.19], [-0.655, 9.061, 18.688], [0.442, 6.363, 18.71], [3.202, 7.112, 18.717], [-3.423, 8.245, 18.718], [-2.615, 5.211, 18.758], [-1.583, 2.572, 18.709], [1.23, 3.31, 18.724], [-5.434, 4.418, 18.739], [1.369, 8.306, 19.986], [2.265, 5.18, 19.999], [-2.496, 10.182, 19.992], [-1.573, 7.105, 19.981], [-0.578, 4.475, 20.001], [0.236, 1.386, 19.995], [-4.458, 6.364, 19.998], [-3.605, 3.289, 19.994], [-0.648, 9.085, 21.422], [0.425, 6.314, 21.434], [3.195, 7.172, 21.43], [-3.434, 8.207, 21.428], [-2.592, 5.263, 21.427], [-1.595, 2.508, 21.424], [1.251, 3.344, 21.432], [-5.452, 4.401, 21.421], [1.351, 8.33, 22.885], [2.304, 5.145, 22.889], [-2.511, 10.217, 22.879], [-1.548, 7.061, 22.887], [-0.594, 4.488, 22.873], [0.233, 1.374, 22.866], [-4.456, 6.381, 22.858], [-3.618, 3.286, 22.863], [-0.697, 9.031, 24.13], [0.517, 6.346, 24.136], [3.136, 7.123, 24.134], [-3.353, 8.233, 24.133], [-2.649, 5.205, 24.122], [-1.579, 2.574, 24.129], [1.205, 3.298, 24.127], [-5.432, 4.473, 24.12], [1.309, 8.262, 25.624], [2.319, 5.21, 25.63], [-2.552, 10.163, 25.569], [-1.526, 7.12, 25.602], [-0.609, 4.438, 25.558], [0.256, 1.424, 25.549], [-4.465, 6.343, 25.55], [-3.597, 3.338, 25.557], [-0.733, 9.04, 27.052], [0.571, 6.328, 27.04], [3.093, 7.132, 27.083], [-3.322, 8.208, 27.02], [-2.669, 5.226, 27.03], [-1.597, 2.572, 26.954], [1.195, 3.308, 27.029], [-5.426, 4.48, 26.932]]}, "structure_relaxed_in_r2scan": {"lattice_angstrom": [[3.846, 7.693, 0.0], [-7.693, 3.846, 0.0], [-3.845, 1.402, 44.238]], "species": ["Cu", "Cu", "Cu", "Cu", "Cu", "Cu", "Cu", "Cu", "Ti", "Ti", "Ti", "Ti", "Ti", "Ti", "Ti", "Ti", "Si", "Si", "Si", "Ti", "Ti", "Si", "Ti", "Ti", "Ti", "Ti", "Si", "Ti", "Si", "Si", "Ti", "Ti", "Si", "Ti", "Si", "Si", "Si", "Si", "Si", "Si", "Si", "Si", "Si", "Si", "Si", "Si", "Si", "Si", "Si", "Si", "Si", "Si", "Si", "Si", "Si", "Si", "Si", "Si", "Si", "Si", "Si", "Si", "Si", "Si", "Si", "Si", "Si", "Si", "Si", "Si", "Si", "Si", "Si", "Si", "Si", "Si", "Si", "Si", "Si", "Si", "Si", "Si", "Si", "Si", "Si", "Si", "Si", "Si", "Si", "Si", "Si", "Si", "Si", "Si", "Si", "Si", "Si", "Si", "Si", "Si", "Si", "Ti", "Ti", "Si", "Ti", "Ti", "Si", "Si", "Si", "Si", "Ti", "Si", "Cu", "Si", "Ti", "Ti", "Ti", "Ti", "Si", "Ti", "Cu", "Cu", "Cu", "Cu", "Cu", "Cu", "Cu", "Cu", "Cu", "Cu", "Cu", "Cu", "Cu", "Cu", "Cu", "Ti", "Ti", "Ti", "Ti", "Ti", "Ti", "Ti", "Ti", "Ti", "Ti", "Ti", "Ti", "Ti", "Ti", "Ti", "Ti", "Cu", "Cu", "Cu", "Cu", "Cu", "Cu", "Cu", "Cu", "Cu", "Cu", "Cu", "Cu", "Cu", "Cu", "Cu", "Cu", "Ti", "Ti", "Ti", "Ti", "Ti", "Ti", "Ti", "Ti", "Cu", "Cu", "Cu", "Cu", "Cu", "Cu", "Cu", "Cu", "Cu", "Cu", "Cu", "Cu", "Cu", "Cu", "Cu", "Cu", "Ti", "Ti", "Ti", "Ti", "Ti", "Ti", "Ti", "Ti", "Cu", "Cu", "Cu", "Cu", "Cu", "Cu", "Cu", "Cu"], "cartesian_positions_angstrom": [[-3.528, 4.135, -16.244], [-4.364, 7.236, -16.234], [-0.624, 5.254, -16.178], [0.269, 2.182, -16.197], [-2.475, 1.364, -16.203], [2.517, 5.997, -16.137], [-1.43, 7.957, -16.046], [-6.364, 3.27, -16.039], [-5.375, 5.284, -14.889], [-1.538, 3.324, -14.806], [1.324, 4.139, -14.764], [0.638, 6.943, -14.729], [-2.665, 6.022, -14.628], [-3.383, 8.992, -14.447], [-4.188, 2.291, -14.434], [-0.818, 0.46, -14.339], [-1.306, 7.78, -13.47], [-6.205, 3.606, -13.372], [-4.67, 6.981, -13.122], [-0.642, 5.163, -12.905], [0.552, 2.274, -12.748], [-2.047, 2.633, -12.534], [2.22, 5.549, -12.596], [-3.9, 4.512, -12.385], [0.739, 7.912, -12.053], [-1.872, 9.54, -11.745], [3.536, 7.577, -11.716], [-2.705, 7.093, -11.51], [-3.619, 2.348, -10.619], [0.205, 5.842, -10.572], [-5.806, 7.444, -10.525], [-1.578, 3.98, -10.334], [-3.959, 9.302, -10.377], [-5.858, 3.991, -10.233], [-0.032, 1.912, -10.157], [-3.906, 5.562, -10.0], [-1.877, 9.42, -9.106], [1.908, 5.809, -8.929], [-2.037, 1.922, -8.862], [-1.848, 5.877, -8.79], [-5.887, 5.773, -8.535], [1.919, 7.684, -7.51], [-1.911, 3.864, -7.484], [-5.782, 3.7, -7.498], [-1.901, 7.763, -7.455], [1.903, 3.968, -7.432], [0.02, 7.698, -6.115], [-3.855, 3.84, -6.145], [-3.84, 7.704, -6.119], [-7.694, 3.832, -6.135], [-0.021, 3.849, -6.102], [0.0, 9.616, -4.76], [-3.846, 5.77, -4.76], [-3.846, 9.616, -4.76], [0.0, 1.923, -4.76], [0.0, 5.77, -4.76], [1.923, 5.77, -3.4], [-1.923, 1.923, -3.4], [-1.923, 5.77, -3.4], [-1.923, 9.616, -3.4], [-5.77, 5.77, -3.4], [1.923, 7.693, -2.04], [-1.923, 3.846, -2.04], [-1.923, 7.693, -2.04], [-5.77, 3.846, -2.04], [-5.77, 7.693, -2.04], [-3.846, 7.693, -0.68], [-7.693, 3.846, -0.68], [0.0, 3.846, -0.68], [0.0, 7.693, -0.68], [-3.846, 3.846, -0.68], [-3.846, 9.616, 0.68], [0.0, 1.923, 0.68], [0.0, 5.77, 0.68], [0.0, 9.616, 0.68], [-3.846, 5.77, 0.68], [-1.923, 5.77, 2.04], [-1.923, 9.616, 2.04], [-5.77, 5.77, 2.04], [1.923, 5.77, 2.04], [-1.923, 1.923, 2.04], [-1.923, 7.693, 3.4], [-5.77, 3.846, 3.4], [-5.77, 7.693, 3.4], [1.923, 7.693, 3.4], [-1.923, 3.846, 3.4], [0.0, 3.846, 4.76], [0.0, 7.693, 4.76], [-3.846, 3.846, 4.76], [-3.846, 7.693, 4.76], [-3.846, 11.539, 4.76], [0.051, 5.755, 6.1], [0.134, 9.648, 6.166], [-3.849, 5.764, 6.08], [-3.853, 9.605, 6.114], [-0.128, 1.922, 6.159], [-2.084, 3.46, 7.504], [-1.9, 6.674, 7.118], [1.976, 5.64, 7.54], [-1.903, 9.108, 7.297], [-5.806, 5.644, 7.429], [-0.374, 2.101, 8.804], [-3.512, 5.38, 8.72], [-5.821, 7.53, 8.916], [0.049, 9.672, 8.928], [-0.374, 5.35, 8.838], [1.701, 7.636, 8.772], [-2.05, 3.651, 9.912], [-5.64, 3.778, 9.018], [-2.044, 7.541, 9.352], [1.499, 1.799, 10.721], [-3.994, 11.306, 10.068], [-4.073, 7.263, 10.508], [-0.006, 7.549, 10.528], [-2.327, 9.646, 10.964], [-4.133, 3.93, 11.168], [1.957, 5.639, 10.876], [-1.851, 1.341, 11.176], [-0.024, 3.809, 11.137], [-1.769, 5.86, 11.399], [-5.876, 4.462, 12.842], [-0.321, 9.324, 12.474], [1.827, 3.505, 12.639], [3.436, 7.286, 12.444], [-3.668, 8.372, 12.598], [0.601, 6.962, 12.619], [-1.904, 3.461, 12.548], [-3.894, 5.983, 12.995], [-0.222, 4.835, 13.532], [0.0, 2.036, 13.335], [-2.391, 10.076, 13.768], [-3.737, 3.637, 13.896], [2.279, 5.65, 13.83], [-1.606, 7.452, 13.664], [1.615, 8.704, 13.826], [-0.534, 9.361, 15.283], [0.42, 6.598, 15.28], [3.388, 7.597, 15.208], [-3.491, 8.341, 15.247], [-2.458, 5.575, 15.193], [-1.466, 2.837, 15.291], [1.369, 3.659, 15.324], [-5.434, 4.77, 15.302], [1.427, 8.523, 16.997], [2.366, 5.621, 16.985], [-2.474, 10.385, 16.966], [-1.516, 7.486, 17.029], [-0.538, 4.69, 17.056], [0.376, 1.781, 17.101], [-4.39, 6.545, 17.093], [-3.473, 3.694, 16.982], [-0.546, 9.418, 18.483], [0.486, 6.607, 18.51], [3.326, 7.498, 18.523], [-3.407, 8.476, 18.518], [-2.489, 5.552, 18.544], [-1.557, 2.811, 18.523], [1.374, 3.704, 18.529], [-5.412, 4.627, 18.519], [1.422, 8.539, 19.771], [2.382, 5.575, 19.785], [-2.453, 10.386, 19.786], [-1.478, 7.466, 19.782], [-0.522, 4.706, 19.804], [0.352, 1.783, 19.801], [-4.411, 6.556, 19.8], [-3.518, 3.664, 19.79], [-0.549, 9.406, 21.207], [0.496, 6.584, 21.218], [3.295, 7.508, 21.221], [-3.386, 8.454, 21.218], [-2.5, 5.577, 21.223], [-1.545, 2.78, 21.217], [1.363, 3.688, 21.222], [-5.41, 4.65, 21.212], [1.412, 8.558, 22.687], [2.417, 5.523, 22.694], [-2.464, 10.41, 22.674], [-1.448, 7.42, 22.679], [-0.542, 4.718, 22.673], [0.332, 1.762, 22.667], [-4.418, 6.579, 22.672], [-3.528, 3.651, 22.673], [-0.576, 9.379, 23.911], [0.554, 6.584, 23.915], [3.273, 7.49, 23.917], [-3.324, 8.44, 23.92], [-2.535, 5.557, 23.924], [-1.544, 2.818, 23.923], [1.327, 3.661, 23.917], [-5.418, 4.684, 23.912], [1.388, 8.517, 25.404], [2.409, 5.538, 25.408], [-2.482, 10.409, 25.36], [-1.434, 7.446, 25.388], [-0.541, 4.711, 25.355], [0.343, 1.748, 25.349], [-4.42, 6.592, 25.358], [-3.519, 3.646, 25.36], [-0.598, 9.362, 26.866], [0.612, 6.58, 26.846], [3.21, 7.462, 26.884], [-3.3, 8.444, 26.824], [-2.575, 5.562, 26.812], [-1.548, 2.814, 26.762], [1.306, 3.661, 26.824], [-5.392, 4.712, 26.76]]}}], "notes_on_the_results": {"notes": ["in its cell the two crystals have mixed, so the interface isn't abrupt: the barrier there is that of the mixed layer found, and not of the contact's own crystal and face, and the interface energy includes the heat of that reaction, as far as this thin cell and short search let it go", "the search could add or remove atoms at the chemical potentials given, as if from a reservoir, and the interface energy includes what that gained; had the two crystals been their only source, with pure elements left over, the same cells would give 0.02 J/m², or less if those elements reacted in turn"]}, "run_times": ["structure search with the learned potential PET-MAD (207 atoms): 723 s on 16 vCPUs (Intel Xeon).", "r²SCAN relaxation in our DFT code (207 atoms): 1,012 s on 16 vCPUs (AMD EPYC).", "r²SCAN single point in our DFT code (207 atoms): 1,883 s on 60 vCPUs (Intel Xeon)."]}